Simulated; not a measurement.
{"material": "P-6m2 WN(0001) on P6₃/mmc Co(0001)", "family": "joints between two conductors", "design": {"substrate": "Co", "film": "WN", "fit": 1}, "method": "One abrupt interface between two stoichiometric slabs in vacuum, at 0 K, with the film strained to the substrate. Indices are on the axes of each space group's standard setting. Each crystal was relaxed beforehand in r²SCAN+rVV10 in VASP. The learned potential PET-MAD ranked its faces and endings, and with D3 chose the arrangement, and but for magnetic metals and some other magnets set the film's thinning and inner displacements and each slab's far face, which DFT holds as they are. r²SCAN+rVV10 in our DFT code (PAW, 480 eV, dipole correction) relaxed up to 6 Å on each side of the interface, and the same atoms of each slab alone, for up to three pairs of endings. The values are those of the pair with the highest work of separation less the cost of its two cuts, which is the potential's less what the bare slabs gain in DFT.", "check_against_measurements": {"summary": "The works were compared with published values for 30 pairs. The 6 pairs of solid elements, whose values rest on estimated surface energies, were 0.27 J/m² off (root mean square), but the 24 of a metal on a carbide, nitride or boride, mostly measured as liquid drops and then raised by 28% (the median by which the solid metals' calculated surface energies exceed their liquids' measured surface tensions), were 1.3 J/m² too high on average, and their differences hardly beat predicting none (1.15 against 1.26 J/m²). The work functions of 41 faces, nearly all of elements, were 0.31 eV off, and 0.11 eV too low on average. Works between other compounds, and the distance, are unchecked. About a fifth of the library was added after this comparison: most of its magnets, ordered alloys and semimetals, every crystal of over 24 atoms, and those with Pr, Nd or a noble gas.", "properties": {"work of separation": {"bar": "missed, with an error in a change of 1.18 J/m², against a bar of 0.45 and 1.44 for predicting no change", "least_change_taken_as_resolved": "1.45 J/m²"}, "contact potential": {"bar": "missed, with an error in a change of 0.41 eV, against a bar of 0.30 and 0.82 for predicting no change", "least_change_taken_as_resolved": "0.45 eV"}}}, "warnings": ["Nothing tests how far the two crystals would react in time, or whether this interface could be grown. Other faces, endings or oxygen contents can give very different values."], "substrate": {"formula": "Co", "space_group": "P6_3/mmc", "lattice_lengths_A": [2.466, 2.466, 4.003], "face": "(0001)", "cells_in_the_ending": 1, "outer_planes_before_relaxing": "Co, Co at 2.0 Å", "bare_work_function_eV": 5.08}, "film": {"formula": "WN", "space_group": "P-6m2", "lattice_lengths_A": [2.845, 2.845, 2.888], "face": "(0001)", "cells_in_the_ending": 1, "outer_planes_before_relaxing": "W, N at 1.4 Å, W at 2.9 Å", "on_the_relaxed_bare_face": "each element's outermost atom lies at a depth of 0.0 Å for W and 1.4 Å for N", "note": "The lattice lengths are the unstrained crystal's, and the bare levels the strained film's.", "bare_work_function_eV": 5.29}, "fit": "3 cells of WN(0001) on 4 of Co(0001), with [1-100] along [11-20], in 21.1 Å² and 48 atoms; the film is strained by +0.1% and +0.1% in the plane and +0.1% along its normal", "values": {"work_of_separation_J_per_m2": 5.78, "shortest_distance_across_A": 2.41, "contact_potential_eV": 0.2}, "standard_errors": {}, "definitions": {"work_of_separation_J_per_m2": "The energy to part the interface into two relaxed slabs, with the film still strained.", "shortest_distance_across_A": "The shortest distance between an atom of the substrate and one of the film.", "contact_potential_eV": "The film's work function less the substrate's, on the bare faces that join."}, "search": ["the learned potential PET-MAD, with D3's dispersion, relaxed 32 placings of 2 pairs of endings, and has a work of separation of 5.89 J/m² for this one", "Co ends, before relaxing and in one cell of its face, in Co, Co at 2.0 Å", "WN ends, before relaxing and in one cell of its face, in W, N at 1.4 Å, W at 2.9 Å", "the potential has no spin, and was given Ni in place of Co", "in the search, ferromagnetic Co kept its bulk's structure throughout"], "other_endings": [], "bonding": "shortest distance across 2.41 Å (W–Co, the film's atom first); contacts within 1.17 times their covalent radii and 0.7 Å of both atoms' shortest: W–Co 57.0 per nm² at 2.41–3.02 Å", "structure": {"cell_A": [[4.933, 0.0, 0.0], [-2.466, 4.272, 0.0], [0.0, 0.0, 35.84]], "symbols": "Co Co Co Co Co Co Co Co Co Co Co Co Co Co Co Co Co Co Co Co Co Co Co Co N W N W N W N W N W N W N W N W N W N W N W N W", "substrate_atoms": 24, "positions_from_the_learned_potential_A": [[-0.0, 1.42, 6.95], [1.23, 0.71, 8.95], [-0.0, 1.42, 10.96], [1.23, 0.71, 12.96], [-0.0, 1.42, 14.96], [1.23, 0.71, 16.96], [-1.23, 3.56, 6.95], [-0.0, 2.85, 8.95], [-1.23, 3.56, 10.96], [-0.0, 2.85, 12.96], [-1.23, 3.56, 14.96], [-0.0, 2.85, 16.96], [2.47, 1.42, 6.95], [3.7, 0.71, 8.95], [2.47, 1.42, 10.96], [3.7, 0.71, 12.96], [2.47, 1.42, 14.96], [3.7, 0.71, 16.96], [1.23, 3.56, 6.95], [2.47, 2.85, 8.95], [1.23, 3.56, 10.96], [2.47, 2.85, 12.96], [1.23, 3.56, 14.96], [2.47, 2.85, 16.96], [4.5, 0.72, 28.89], [0.39, 2.14, 27.76], [4.5, 0.72, 26.22], [0.39, 2.14, 24.85], [4.5, 0.72, 23.43], [0.4, 2.14, 21.98], [4.49, 0.72, 20.62], [0.44, 2.07, 19.11], [2.03, 2.14, 28.89], [2.85, 3.56, 27.76], [2.03, 2.14, 26.22], [2.85, 3.56, 24.85], [2.04, 2.14, 23.43], [2.86, 3.57, 21.98], [2.05, 2.16, 20.61], [-2.03, 3.64, 19.11], [-0.44, 3.57, 28.89], [2.85, 0.72, 27.76], [-0.44, 3.56, 26.22], [2.85, 0.72, 24.85], [-0.43, 3.56, 23.43], [2.86, 0.72, 21.98], [-0.42, 3.55, 20.61], [2.78, 0.72, 19.11]], "relaxed_positions_A": [[0.0, 1.42, 6.95], [1.23, 0.71, 8.95], [0.0, 1.42, 10.96], [1.24, 0.71, 12.92], [0.0, 1.47, 14.96], [1.22, 0.71, 16.93], [-1.23, 3.56, 6.95], [0.0, 2.85, 8.95], [-1.23, 3.56, 10.96], [0.0, 2.85, 12.92], [-1.29, 3.56, 14.97], [-0.07, 2.97, 16.95], [2.47, 1.42, 6.95], [3.7, 0.71, 8.95], [2.47, 1.42, 10.96], [3.71, 0.71, 12.92], [2.48, 1.39, 14.96], [3.83, 0.71, 16.95], [1.23, 3.56, 6.95], [2.47, 2.85, 8.95], [1.23, 3.56, 10.96], [2.47, 2.84, 12.92], [1.22, 3.56, 14.98], [2.38, 2.73, 16.95], [4.51, 0.72, 28.93], [0.4, 2.14, 27.8], [4.51, 0.72, 26.26], [0.4, 2.14, 24.89], [4.51, 0.72, 23.46], [0.4, 2.13, 22.01], [4.5, 0.72, 20.63], [0.43, 2.09, 19.14], [2.04, 2.14, 28.93], [2.87, 3.56, 27.8], [2.04, 2.14, 26.26], [2.86, 3.56, 24.89], [2.04, 2.14, 23.46], [2.86, 3.57, 22.02], [2.05, 2.15, 20.63], [-2.04, 3.62, 19.14], [-0.42, 3.57, 28.93], [2.87, 0.72, 27.8], [-0.42, 3.56, 26.26], [2.86, 0.72, 24.89], [-0.43, 3.56, 23.46], [2.86, 0.71, 22.02], [-0.42, 3.55, 20.63], [2.8, 0.72, 19.14]], "largest_force_eV_per_A": 0.023}, "run_times": ["structure search with the learned potential PET-MAD and D3 (48 atoms): 65 s on 16 vCPUs (AMD EPYC).", "r²SCAN+rVV10 relaxation of a slab in our DFT code, 3 runs (24 to 48 atoms): 25 to 480 s each on 16 vCPUs (AMD EPYC).", "r²SCAN+rVV10 single point of a slab in our DFT code, 3 runs (24 to 48 atoms): 17 to 334 s each on 16 vCPUs (AMD EPYC)."]}